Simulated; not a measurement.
{"formula": "NaFeMo2O8", "space_group": "C2/c", "property": "band gap", "method": {"name": "HSE06, without phonons or spin–orbit coupling", "program": "dft", "known_error": "In our tests on 44 magnetic insulators of 3d metals, HSE06 missed the measured gap, mostly an edge of absorption, by 0.7 eV on average, and was usually too wide."}, "notes": ["Whether the gap is direct is judged in the zone of the magnetic cell, which is 4 times as large as the crystal's primitive cell and folds its bands.", "Excitations within a partly filled d shell can absorb light far below this gap.", "The remaining notes are on the crystal's structure and ground state.", "r²SCAN+U can choose the wrong magnetic order, or give one to a crystal that really has none."], "values": {"band_gap_eV": 3.78, "gap_type": "direct", "least_direct_gap_eV": 3.78, "sizes_of_the_largest_moments_within_atomic_spheres_μB": {"Fe": 4.06}}, "structure": {"cell": {"a": 9.894, "b": 5.265, "c": 13.617, "beta": 91.03}, "sites": [["Na", "4e", 0, 0.0755, 0.25], ["Fe", "4a", 0, 0, 0], ["Mo", "8f", 0.1778, 0.4644, 0.6194], ["O", "8f", 0.0792, 0.1773, 0.6182], ["O", "8f", 0.103, 0.317, 0.0369], ["O", "8f", 0.1512, 0.1002, 0.4148], ["O", "8f", 0.1723, 0.3976, 0.2339]], "relaxed_in": "r²SCAN+U (U = 2.5 eV on Fe and 2.7 eV on Mo)", "starting_structure": "a calculated one from the Materials Project"}, "ground_state": {"method": "r²SCAN+U", "program": "dft", "energy_above_hull_meV_per_atom": 2, "band_gap_eV": 2.81, "magnetic_order": "antiferromagnetic"}, "run_times": {"this_property": ["HSE06 single point with band energies (96 atoms, 3 k-points, bands at 1 k-point, spin-polarised): 1.9 min on 32 vCPUs (AMD EPYC)."]}}